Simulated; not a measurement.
{"property": "formation energy and charge levels of a defect in a 2D semiconductor or insulator", "host": "monolayer h-BN (honeycomb)", "formula": "BN", "defect": "K on a site of N", "symbol": "K_N", "series": ["Atoms on a site of N, in monolayer h-BN, with what is put in changing", "Monolayers with K on the site of an anion, with the host changing"], "method": "Plane-wave PAW DFT in our DFT code, on a free-standing monolayer that repeats only in its plane, with no symmetry and no vibrations. r²SCAN+rVV10 made 85 rough relaxations in a cell of 50 sites at one k-point, from different sites, remade bonds, random moves and net spins, and from the lowest neutral shapes among 120 relaxations in a learned potential. The search had no starts from the learned potential PET-MAD. In 3,051 other cases its starts gave a neutral form over 0.1 eV (4% of a typical gap) below the other first starts' in 1.0%, and such a form of another defect in 2.4%. That test covered only neutral states. r²SCAN+rVV10 relaxed the lowest few at each charge in the main cell of 162 sites at Γ, and HSE06, which has no dispersion here, relaxed the lowest few of those, and each charge's shape at the next. r²SCAN+rVV10 also tried HSE06's lowest. rev-vdW-DF2 relaxed only r²SCAN+rVV10's lowest, or failing that HSE06's. Each of these three functionals has its own lattice, which is held. Forces were brought under 0.025 eV/Å. The charges from −2 to +2 were tried. The screened hybrid is a single point on HSE06's structure. It is r²SCAN with a share of exact exchange that follows the sheet's calculated screening, from 18% at short range to 100% at long range. Spin–orbit coupling is only in the values that name it, which are single points with any moment along the normal. Each listed charge's lowest state in the main cell was tested by our DFT code's search for lower electronic states. A charged cell is corrected to a lone defect by our own form of the dielectric-slab correction (after Komsa and others, Phys. Rev. X 4, 031044), with r²SCAN+rVV10's static polarisabilities and the far atoms' potentials.", "lab_check_and_known_error": "This kind missed its lab check for levels, sites and ionisation energies, and passed it for the type of doping. The levels were measured by tunnelling in Mo and W dichalcogenides on substrates, while these sheets are free, and are themselves uncertain by 0.1 to 0.35 eV. With spin–orbit shifts added, HSE06's one-electron levels missed 21 measured depths by 0.30 eV on average (14% of the gap, against a mark of 10%), mostly by being shallower, and ordered 87% of clearly different pairs rightly. Its charge transition levels missed 12 by 0.29 eV (15%), the screened hybrid's by 0.27 (14%), and both ordered only 55% rightly. HSE06 had the measured type of doping in 24 of 26 cases, and the site, shape or spin in 10 of 14, some of them measured on thicker crystals, and two hosts' ionisation energies missed by 3% on average. Before doubtful measurements were set aside those were 25 of 29, 10 of 15 and, for three hosts, 6%. No formation energy was checked against a measurement. In r²SCAN+rVV10, and mostly in Mo and W dichalcogenides, a cell about twice as large moved formation energies and levels by 0.02 eV on average (under 1% of the mean energy or gap), though a shallow carrier's can move by 0.2. In that functional VASP repeated 49 formation energies to 0.02 eV on average (0.7% of their mean size), and 99 levels to under 0.01 eV (0.3% of the gap). In 59 cases from across this kind, a search with three times the starts found an HSE06 state that was over 0.1 eV lower (4% of a typical gap) at 10 of 195 charges, by up to 0.85 eV, though at none in a Mo or W dichalcogenide.", "definitions": "A defect counts as named while its guests stay near their sites and no other atom leaves its own by most of a bond. Other defects of the same atoms, such as swaps, weren't searched in full. Charge transition levels are thermodynamic, between the lowest shapes and spins found at each charge, and include the weakly screened energy of charging a sheet in vacuum. Of the band gaps, only the screened hybrid's and G₀W₀'s have that energy too, so a level just beyond another method's edge (a negative depth) can be inside a free sheet's gap. The screened hybrid's depths can be a few tenths of an eV too large, as its gap is mostly wider than G₀W₀'s and lacks spin–orbit coupling. A substrate or a dielectric would narrow the gap, and make donors and acceptors shallower. A carrier spreads over the cell if its mean weight on the outer half of the atoms is over 60% of that on all. A charge that is only such a carrier isn't counted, and a method that doesn't hold a charge has no value for its levels. A defect that is positive at mid-gap acts as a donor, and one that is negative as an acceptor, while a neutral one may still be a deep trap. There two charges are given where a level lies within 0.1 eV, and a neutral defect's spread carrier counts as given up. The screening length is 2π times the in-plane polarisability. One-electron levels are Kohn–Sham eigenvalues above that method's valence band, aligned by the far atoms with no charge correction. They're among the ten bands on either side of the last filled one, less those that spread over the cell. Without spin or spin–orbit coupling each holds two electrons. HSE06's solid reservoirs have r²SCAN+rVV10's cells, which are scaled to its own minimum unless they hold layers, chains or molecules. In a limit that is rich in one of the host's elements, the monolayer sets the other's, and no further compound is considered. A method in which the monolayer is unstable against its elements has no such limits. Heights count from the bent sheet, and nearest atoms are in Å from the defect's middle, with z along the normal. Moments are Hirshfeld's. A small v is a vacancy.", "notes": ["The bottom of this sheet's conduction band is a weakly bound state near the vacuum level, so depths from it are less sure.", "K_N(-1) is counted, in r²SCAN+rVV10 and the runs that start from it, with another shape. There: One K lies 2.90 Å from the sheet's middle plane, in a hollow, with 2 N at 3.18 and 3.21 Å and 4 B at 3.26, 3.29 (×2) and 3.34 Å. A site of N is empty, and around it B–B is 1.91 and 2.37 (×2) Å, against 2.50 Å in the perfect sheet. Of the host's atoms, these have drawn together: B–B from 2.50 to 1.91 Å. The sheet bends by 0.5 Å across the cell.", "At the charge +2 the atoms ended in HSE06 as another defect than when neutral, or didn't settle, so the levels and the stable charges leave it out.", "At the charge +1 a relaxation of the main cell gave no result in HSE06, so a state or a level may be missing.", "In HSE06 the level to the charge -2 lies well inside the conduction band, and isn't listed."], "host_values": {"lattice_constants_Å": {"HSE06": [2.495], "r²SCAN+rVV10": [2.499], "rev-vdW-DF2": [2.509]}, "bonds_in_HSE06_Å": {"B–N": [1.44]}, "band_gap_eV": {"HSE06": 5.67, "screened hybrid": 7.72, "r²SCAN+rVV10": 5.21, "rev-vdW-DF2": 4.36, "r²SCAN+rVV10 with spin–orbit coupling": 5.21, "G₀W₀ from r²SCAN, on HSE06's structure": 7.34}, "valence_band_from_the_vacuum_eV": {"HSE06": -6.57, "screened hybrid": -7.85, "r²SCAN+rVV10": -6.04, "rev-vdW-DF2": -5.97, "r²SCAN+rVV10 with spin–orbit coupling": -6.04}, "static_screening_length_in_r²SCAN+rVV10_Å": 8.6, "formation_energy_eV_per_formula_unit": {"HSE06": -2.67, "r²SCAN+rVV10": -2.69, "rev-vdW-DF2": -2.55}}, "formation_energy_when_neutral_eV": {"from bcc K and N₂ gas": {"HSE06": 7.79, "r²SCAN+rVV10": 7.6, "rev-vdW-DF2": 7.25}, "on the two limits": "They are lower bounds, since a guest's own compounds with the host's elements may form first, which can raise them by several eV.", "B-rich, with K from bcc K": {"HSE06": 5.12, "r²SCAN+rVV10": 4.91, "rev-vdW-DF2": 4.7}, "N-rich, with K from bcc K": {"HSE06": 7.79, "r²SCAN+rVV10": 7.6, "rev-vdW-DF2": 7.25}}, "charge_with_the_Fermi_level_at_mid_gap": {"HSE06": "0", "screened hybrid": "+1 or 0", "r²SCAN+rVV10": "0", "rev-vdW-DF2": "0"}, "charges_stable_within_the_gap": {"HSE06": [1, 0, -1], "screened hybrid": [1, 0, -1]}, "charge_transition_levels": [{"transition": "(+1/0)", "from_the_vacuum_eV": {"HSE06": -4.14, "screened hybrid": -4.05, "r²SCAN+rVV10": -4.08, "rev-vdW-DF2": -4.46, "r²SCAN+rVV10 with spin–orbit coupling": -4.08}, "above_the_valence_band_eV": {"HSE06": 2.43, "screened hybrid": 3.8, "r²SCAN+rVV10": 1.96, "rev-vdW-DF2": 1.52, "r²SCAN+rVV10 with spin–orbit coupling": 1.96}, "below_the_conduction_band_eV": {"HSE06": 3.24, "screened hybrid": 3.92, "r²SCAN+rVV10": 3.25, "rev-vdW-DF2": 2.85, "r²SCAN+rVV10 with spin–orbit coupling": 3.25}}, {"transition": "(0/-1)", "caution": "Some of these results are doubtful; see the notes after them.", "from_the_vacuum_eV": {"HSE06": -1.23, "screened hybrid": -1.19, "r²SCAN+rVV10": -1.22, "rev-vdW-DF2": -1.58, "r²SCAN+rVV10 with spin–orbit coupling": -1.22}, "above_the_valence_band_eV": {"HSE06": 5.34, "screened hybrid": 6.66, "r²SCAN+rVV10": 4.82, "rev-vdW-DF2": 4.39, "r²SCAN+rVV10 with spin–orbit coupling": 4.82}, "below_the_conduction_band_eV": {"HSE06": 0.33, "screened hybrid": 1.06, "r²SCAN+rVV10": 0.39, "rev-vdW-DF2": -0.03, "r²SCAN+rVV10 with spin–orbit coupling": 0.39}, "notes_on_the_results": {"caution": ["In HSE06, the screened hybrid, r²SCAN+rVV10, rev-vdW-DF2 and r²SCAN+rVV10 with spin–orbit coupling electrons reach far into the cell's vacuum, so that state may not be bound. At the charge -1, r²SCAN+rVV10 has another shape or spin than HSE06, and rev-vdW-DF2 starts from that."]}}], "agreement_of_the_methods": "HSE06, r²SCAN+rVV10 and rev-vdW-DF2 agree on the sign of the formation energy from the elements, and span 0.54 eV, or 7% of the largest. HSE06, screened hybrid, r²SCAN+rVV10 and rev-vdW-DF2 agree on its charge at mid-gap, though a level lies close to there. From the vacuum, the 4 functionals' (+1/0) levels span 0.41 eV, or 7% of HSE06's gap. From the vacuum, the 4 functionals' (0/-1) levels span 0.39 eV, or 7% of HSE06's gap.", "states": [{"charge": 1, "method": "HSE06", "net_spin_μB": 1, "structure": "One K lies 2.81 Å from the sheet's middle plane, in a hollow, with 3 B at 3.15, 3.17 and 3.29 Å and 2 N at 3.17 Å. A site of N is empty, and around it B–B is 2.18 and 2.48 (×2) Å, against 2.50 Å in the perfect sheet. The sheet bends by 0.3 Å across the cell.", "largest_moments_μB": ["B 0.32", "B 0.16", "B 0.16", "K 0.07"], "Bader_charges_e": ["K +0.91"], "one_electron_levels_in_the_gap_eV": {"HSE06": ["1.69: up, filled, 72% on B, 23% on N, 5% on K", "4.14: up, empty, 63% on K, 23% on B, 14% on N", "4.66: up, empty, 66% on B, 18% on N, 16% on K", "5.45 (×2): up, empty, 56% on B, 26% on N, 18% on K", "5.61: up, empty, 67% on B, 21% on N, 12% on K", "3.44: down, empty, 71% on B, 18% on N, 11% on K", "4.29: down, empty, 64% on K, 21% on B, 15% on N", "5.21: down, empty, 66% on B, 21% on N, 13% on K", "5.54: down, empty, 41% on B, 33% on N, 25% on K"], "r²SCAN+rVV10 with spin–orbit coupling": ["1.45: filled", "2.96: empty", "3.72: empty", "4.06: empty", "4.27: empty", "4.61 (×3): empty", "4.99 (×2): empty", "5.03: empty", "5.11 (×2): empty", "5.15 (×2): empty", "5.18: empty"]}, "charge_correction_eV": 1.04, "nearest_atoms": ["K -0.47 -0.29 -2.88", "B -0.68 0.88 0.06", "B 0.41 -1.00 0.07", "B 1.73 1.02 -0.47", "N 1.66 -1.76 0.07", "N -0.71 2.35 0.08", "N -1.98 0.27 -0.15", "N -0.78 -1.82 -0.14", "N 2.95 0.30 -0.30", "N 1.71 2.43 -0.28", "B 2.95 -1.12 -0.07", "B 0.49 3.15 -0.05", "B -2.05 -1.16 -0.13"]}, {"charge": 0, "method": "HSE06", "net_spin_μB": 0, "structure": "One K lies 2.70 Å from the sheet's middle plane, in a hollow, with 2 N at 3.01 and 3.04 Å and 4 B at 3.07, 3.09, 3.15 and 3.22 Å. A site of N is empty, and around it B–B is 1.92, 2.37 and 2.41 Å, against 2.50 Å in the perfect sheet. Of the host's atoms, these have drawn together: B–B from 2.50 to 1.92 Å. The sheet bends by 0.5 Å across the cell.", "Bader_charges_e": ["K +0.86"], "one_electron_levels_in_the_gap_eV": {"HSE06": ["2.67: filled, 74% on B, 19% on N, 6% on K", "4.59: empty, 68% on K, 19% on B, 13% on N", "5.57: empty, 53% on B, 26% on K, 21% on N"], "r²SCAN+rVV10 with spin–orbit coupling": ["2.44 (×2): filled", "4.29 (×2): empty", "4.98 (×2): empty"]}, "nearest_atoms": ["K -0.45 -0.25 -2.73", "B 0.34 -0.91 0.16", "B -0.63 0.75 0.19", "B 1.64 0.93 -0.58", "N -0.71 2.27 0.23", "N 1.62 -1.75 0.24", "N -0.80 -1.84 -0.20", "N -2.00 0.22 -0.16", "N 1.67 2.37 -0.34", "N 2.91 0.25 -0.32", "B 0.47 3.07 0.00", "B 2.90 -1.14 0.02", "B -2.07 -1.20 -0.20"]}, {"charge": -1, "method": "HSE06", "net_spin_μB": 1, "structure": "One K lies 3.08 Å from the sheet's middle plane, with 1 N at 3.11 Å and 2 B at 3.14 and 3.41 Å. A site of N is empty, and around it B–B is 1.97, 2.07 and 2.47 Å, against 2.50 Å in the perfect sheet. The sheet bends by 0.5 Å across the cell.", "largest_moments_μB": ["K 0.84"], "Bader_charges_e": ["K +0.05"], "one_electron_levels_in_the_gap_eV": {"HSE06": ["0.34: up, filled, 86% on N, 14% on B", "3.05: up, filled, 77% on B, 19% on N", "4.72: up, filled, 81% on K, 11% on B, 9% on N", "0.34: down, filled, 86% on N, 14% on B", "3.07: down, filled, 77% on B, 19% on N"], "r²SCAN+rVV10 with spin–orbit coupling": ["0.33 (×2): filled", "2.91: filled", "2.94: filled", "4.21: filled", "4.69: empty", "5.13 (×2): empty"]}, "charge_correction_eV": 1.12, "nearest_atoms": ["K -0.15 -0.49 3.12", "B 0.13 -0.56 -0.01", "B -1.00 1.02 -0.34", "B 1.33 1.06 0.48", "N 1.35 -1.52 -0.25", "N -1.03 2.52 -0.28", "N -1.06 -1.54 0.34", "N 1.35 2.55 0.35", "N -2.33 0.47 -0.04", "N 2.64 0.48 0.18", "B 0.16 3.28 0.02", "B 2.64 -0.92 -0.11", "B -2.34 -0.93 0.20"], "next_states_found": [{"higher_by_eV": {"HSE06": 0.02}, "net_spin_μB": 1, "structure": "One K lies 3.02 Å from the sheet's middle plane, in a hollow, with 1 N at 3.27 Å and 4 B at 3.31, 3.36, 3.43 and 3.46 Å. A site of N is empty, and around it B–B is 1.91, 2.30 and 2.39 Å, against 2.50 Å in the perfect sheet. Of the host's atoms, these have drawn together: B–B from 2.50 to 1.91 Å. The sheet bends by 0.5 Å across the cell."}]}], "lowest_neutral_shapes_of_the_search": [{"method": "r²SCAN+rVV10, roughly, in the small cell", "above_the_lowest_eV": 0.0, "net_spin_μB": 0, "structure": "One K lies 2.63 Å from the sheet's middle plane, in a hollow, with 2 N at 2.96 and 2.98 Å and 4 B at 3.02, 3.04, 3.10 and 3.25 Å. A site of N is empty, and around it B–B is 1.97 and 2.44 (×2) Å, against 2.50 Å in the perfect sheet. The sheet bends by 0.3 Å across the cell."}, {"method": "r²SCAN+rVV10, roughly, in the small cell", "above_the_lowest_eV": 0.1, "net_spin_μB": 0, "structure": "One K lies 2.48 Å along the normal and 1.25 Å sideways from a site of N, with 5 B at 2.88, 3.08 (×2), 3.37 and 3.42 Å and 2 N at 2.96 and 2.99 Å. Around a taken site of N, B–B has closed from 2.50 to 1.99 Å. The sheet bends by 0.3 Å across the cell."}], "run_times": ["r²SCAN+rVV10 single point in our DFT code (50 atoms): 9 s on 4 vCPUs (AMD EPYC).", "r²SCAN+rVV10 rough relaxations of the search, up to eight in turn, in our DFT code, 19 runs (50 atoms): 57 to 2,570 s each on 4 vCPUs (AMD EPYC 9755).", "relaxations with a learned potential, and not DFT (50 atoms): 6 s on one shared H100.", "r²SCAN+rVV10 single point in our DFT code, 6 runs (162 atoms): 28 to 238 s each on 16 vCPUs (AMD EPYC, AMD EPYC 9755).", "r²SCAN+rVV10 relaxation in our DFT code, 14 runs (162 atoms): 155 to 1,030 s each on 16 vCPUs (AMD EPYC 9755, Intel Xeon 6975P-C).", "HSE06 single point in our DFT code (162 atoms): 16 s on one H200.", "HSE06 relaxation in our DFT code, 14 runs (162 atoms): 13 to 80 s each on one H100.", "HSE06 search for a lower electronic state in our DFT code, 7 runs (162 atoms): 27 to 110 s each on one H100.", "r²SCAN+rVV10 search for a lower electronic state in our DFT code, 6 runs (162 atoms): 174 to 3,627 s each on 16 vCPUs (AMD EPYC 9755, Intel Xeon 6975P-C).", "screened hybrid single point in our DFT code (162 atoms): 33 s on one H200.", "screened hybrid single point with a search for a lower electronic state in our DFT code, 5 runs (162 atoms): 42 to 162 s each on one H100.", "rev-vdW-DF2 single point in our DFT code (162 atoms): 27 s on 16 vCPUs (AMD EPYC).", "rev-vdW-DF2 relaxation with a search for a lower electronic state in our DFT code, 5 runs (162 atoms): 188 to 1,154 s each on 16 vCPUs (AMD EPYC 9755, Intel Xeon 6975P-C).", "r²SCAN+rVV10 spin–orbit single point in our DFT code (162 atoms): 14 s on one H200.", "r²SCAN+rVV10 spin–orbit single point with a search for a lower electronic state in our DFT code, 4 runs (162 atoms): 11 to 37 s each on one H100."]}